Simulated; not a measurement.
{"formula": "Mg2Cd2TeSe3", "space_group": "C2", "property": "Raman spectrum", "method": {"name": "harmonic modes at Γ, from force constants by displacements in r²SCAN+rVV10, and Born charges and Raman tensors by perturbation theory in r²SCAN, with Placzek's formula for a powder's areas at 532 nm and 300 K, off resonance", "program": "The DFT code, with our own scripts for the modes, their symmetries and their areas", "known_error": "In our tests on 40 insulators, half of 110 measured Raman lines were met within 1.4%, and nine in ten within 7%; the line of largest area was the one that is measured strongest in 8 of 10 crystals (whose spectra we took from memory), and no efficiency was set against a measured one."}, "notes": ["Strongest means of largest area. Widths aren't calculated, and a narrow line may stand taller.", "Only a few kinds of bond are examined in naming a mode's motion, so it may also stretch others.", "The values leave out spin–orbit coupling.", "The remaining notes are on the crystal's structure and ground state.", "The gap in r²SCAN+rVV10 is typically 20 to 30% too narrow, by our tests.", "With spin–orbit coupling a gap in r²SCAN+rVV10 is usually too narrow, so it needn't be nearer the real one than the gap without."], "caution": "Some of these results are doubtful; see the notes after them.", "structure": {"cell": {"a": 13.672, "b": 6.128, "c": 6.129, "beta": 116.44}, "sites": [["Mg", "4c", 0.132, 0, 0.3975], ["Cd", "4c", 0.128, 0.4753, 0.8691], ["Te", "2a", 0, 0.7496, 0], ["Se", "2b", 0, 0.2245, 0.5], ["Se", "4c", 0.25, 0.2359, 0.2595]], "relaxed_in": "r²SCAN+rVV10", "starting_structure": "a calculated one from the Open Quantum Materials Database"}, "values": {"lines_allowed_by_symmetry": 21, "strongest_line_cm-1": 65, "strongest_line_percent_of_area": 38, "strongest_line_efficiency_1e-9_per_cm_per_sr": 240, "total_efficiency_1e-9_per_cm_per_sr": 620, "lines": [{"frequency_cm-1": 48, "symmetry": "A", "area_percent_of_strongest": null, "kinetic_energy_and_motion": "Cd 60%, Se 21%, Te 16%"}, {"frequency_cm-1": 48, "symmetry": "B", "area_percent_of_strongest": null, "kinetic_energy_and_motion": "Cd 57%, Se 24%"}, {"frequency_cm-1": 63, "symmetry": "A", "area_percent_of_strongest": 9, "kinetic_energy_and_motion": "Cd 59%, Se 26%"}, {"frequency_cm-1": 65, "symmetry": "B", "area_percent_of_strongest": 100, "kinetic_energy_and_motion": "Cd 35%, Te 26%, Se 26%"}, {"frequency_cm-1": 81, "symmetry": "B", "area_percent_of_strongest": 35, "kinetic_energy_and_motion": "Se 39%, Te 30%, Cd 16%"}, {"frequency_cm-1": 83, "symmetry": "A", "area_percent_of_strongest": 23, "kinetic_energy_and_motion": "Se 64%, Mg 19%, Cd 17%"}, {"frequency_cm-1": 144, "symmetry": "A", "area_percent_of_strongest": 39, "kinetic_energy_and_motion": "Te 47%, Cd 42%"}, {"frequency_cm-1": 147, "symmetry": "B", "area_percent_of_strongest": 5, "kinetic_energy_and_motion": "Te 52%, Cd 28%, Se 19%"}, {"frequency_cm-1": 153, "symmetry": "B", "area_percent_of_strongest": 2, "kinetic_energy_and_motion": "Se 52%, Cd 38%; stretches Cd–Se"}, {"frequency_cm-1": 159, "symmetry": "A", "area_percent_of_strongest": 4, "kinetic_energy_and_motion": "Se 76%, Cd 22%; stretches Cd–Se"}, {"frequency_cm-1": 160, "symmetry": "B", "area_percent_of_strongest": 2, "kinetic_energy_and_motion": "Se 68%, Te 16%"}, {"frequency_cm-1": 167, "symmetry": "B", "area_percent_of_strongest": 1, "kinetic_energy_and_motion": "Se 82%; stretches Cd–Se"}, {"frequency_cm-1": 170, "symmetry": "A", "area_percent_of_strongest": 3, "kinetic_energy_and_motion": "Se 64%, Cd 32%; stretches Cd–Se"}, {"frequency_cm-1": 173, "symmetry": "A", "area_percent_of_strongest": 4, "kinetic_energy_and_motion": "Se 65%, Cd 33%; stretches Cd–Se"}, {"frequency_cm-1": 178, "symmetry": "B", "area_percent_of_strongest": 2, "kinetic_energy_and_motion": "Se 72%, Cd 27%; stretches Cd–Se"}, {"frequency_cm-1": 255, "symmetry": "B", "area_percent_of_strongest": 6, "kinetic_energy_and_motion": "Mg 81%"}, {"frequency_cm-1": 259, "symmetry": "A", "area_percent_of_strongest": 17, "kinetic_energy_and_motion": "Mg 91%"}, {"frequency_cm-1": 273, "symmetry": "A", "area_percent_of_strongest": 2, "kinetic_energy_and_motion": "Mg 77%, Se 23%; stretches Mg–Se"}, {"frequency_cm-1": 274, "symmetry": "B", "area_percent_of_strongest": 1, "kinetic_energy_and_motion": "Mg 88%; stretches Mg–Se"}, {"frequency_cm-1": 284, "symmetry": "B", "area_percent_of_strongest": "<1", "kinetic_energy_and_motion": "Mg 76%, Se 24%; stretches Mg–Se"}, {"frequency_cm-1": 291, "symmetry": "A", "area_percent_of_strongest": 3, "kinetic_energy_and_motion": "Mg 90%; stretches Mg–Se"}], "optical_modes_by_where_symmetry_allows_them": {"Raman and infrared": "10A + 11B"}, "mean_electronic_permittivity": 5.41}, "ground_state": {"method": "r²SCAN+rVV10", "program": "dft", "energy_above_hull_meV_per_atom": 49, "magnetic_order": "none"}, "notes_on_the_results": {"notes": ["Its lines under 50 cm⁻¹ aren't counted among the strongest, in the shares or in the efficiencies. They lie close to the laser's own line, and their areas go nearly as the inverse square of an unsure frequency. As calculated, and in percent of the strongest line above 50 cm⁻¹, those areas are 6 at 48 and 9 at 48 cm⁻¹.", "In the vibration at 65 cm⁻¹, with the largest move of an atom taken as 0.1 Å, the first-order changes of length include −0.03 to +0.03 Å for Cd–Se (2.65 to 2.67 Å long) and −0.02 to +0.02 Å for Cd–Te (2.79 Å long).", "For the three strongest lines above 50 cm⁻¹, the sites with at least 15% of the kinetic energy are: Cd (35%), Te (26%) and Se2 (15%) in the B line at 65 cm⁻¹; Te (47%) and Cd (42%) in the A line at 144 cm⁻¹; Se1 (33%), Te (30%), Cd (16%) and Mg (16%) in the B line at 81 cm⁻¹. An element's sites are numbered in the structure's order.", "With a least direct gap of only 1.97 eV in r²SCAN+rVV10, the Raman strengths are rough, and in our test a gap of 1.2 eV gave ZnO the wrong strongest line. They grow fast as a gap narrows, so any error in the gap shows in them, and a laser of 2.33 eV that is near the real gap, or above it, gives other strengths, by resonance.", "Polar modes are given at their transverse frequencies, with only the Raman area that is scattered within about 15 cm⁻¹ of those. Their longitudinal and oblique waves scatter at other frequencies, up to 313 cm⁻¹, and are left out of the lines, the total and the shares.", "A separate calculation of its harmonic spectrum, by frozen waves, found no imaginary mode at its own wavevectors."]}, "run_times": {"this_property": ["r²SCAN+rVV10 finite-difference Γ-point phonons with their ground state (8 atoms, 72 k-points): 73 s on 16 vCPUs (AMD EPYC).", "r²SCAN DFPT permittivity and Born charges with their ground state (8 atoms, 72 k-points, 7×7×7 k-mesh for the density and further k-points of its own for the field's response): 96 s on 16 vCPUs (Intel Xeon).", "r²SCAN DFPT Raman tensors and χ⁽²⁾ with their ground state (8 atoms, 4×4×4 k-mesh, 8×8×8 k-mesh for the density and further k-points of its own for the field's response): 7.9 min on 16 vCPUs (AMD EPYC).", "Together these used 2.9 vCPU-hours."]}}